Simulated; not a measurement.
{"formula": "YSF", "space_group": "P4/nmm", "property": "point defect", "of": {"defect": "F vacancy"}, "method": {"name": "r²SCAN supercell at one k-point, searched from several starting structures in PBEsol, corrected for its size, and set against HSE06's band edges", "program": "VASP 6.6.1, with our DFT code for the band edges and the permittivity, and pydefect 0.10.1 for the correction", "known_error": "Seven anion vacancies' levels were 0.6 eV from measured ones on average; formation energies were 0.5 eV off for Schottky and Frenkel pairs, nearly all in halides, and a like calculation of neutral oxygen vacancies was 0.8 eV off."}, "notes": ["Charges from +1 to −1 were calculated, in a supercell of 48 atoms whose images lie 10.2 Å apart. There, at one mean-value k-point, away from Γ, VASP relaxed five defect structures with PBEsol, and then, with r²SCAN, the best at each charge that the defect held. A relaxation stops, often at its first step in the second functional, once it is predicted to gain under 4 meV more in the first or 8 meV in the second, and that gain is counted. One that runs out of steps may have up to 50 meV left. The size correction (after Kumagai and Oba) uses a static permittivity of 14.4 to 16.1 by axis.", "The remaining notes are on the crystal's structure and ground state.", "The gap in r²SCAN is typically 20 to 30% too narrow, by our tests."], "caution": "Some of these results are doubtful; see the notes after them.", "values": {"host_band_gap_eV": 2.28, "stable_charges": [1, 0], "transition_levels": [{"charges": "+1/0", "above_valence_band_eV": 2.26, "below_conduction_band_eV": 0.02, "kind": "shallow donor"}], "formation_energy_with_fermi_level_at_valence_band_top_eV": {"+1": -1.47, "0": 0.8}, "formation_energy_with_fermi_level_in_mid_gap_eV": -0.32, "growth_for_these_energies": {"favours_the_defect": "most", "chemical_potentials_from_elements_at_0_K_eV": {"F": -5.43}, "in_equilibrium_with": ["solid YF₃ from the Materials Project", "solid Y₅S₆ from Alexandria"]}, "opposite_growth": {"chemical_potentials_from_elements_at_0_K_eV": {"F": -3.95}, "in_equilibrium_with": ["elemental S", "solid YF₃ from the Materials Project"], "adds_to_formation_energy_eV": 1.48}}, "structure": {"origin_choice": 2, "cell": {"a": 3.777, "c": 6.822}, "sites": [["Y", "2c", 0.25, 0.25, 0.227], ["S", "2c", 0.25, 0.25, 0.6457], ["F", "2a", 0.75, 0.25, 0]], "relaxed_in": "r²SCAN", "starting_structure": "a calculated one from the Materials Project"}, "ground_state": {"method": "r²SCAN", "program": "our DFT code", "energy_above_hull_meV_per_atom": 0, "magnetic_order": "none"}, "notes_on_the_results": {"notes": ["Aligned by the mean electrostatic potential, HSE06's valence-band top lies 0.38 eV below r²SCAN's, and its conduction-band bottom 0.12 eV above r²SCAN's, whose gap is 1.78 eV with the supercell's settings. Unless it is said below, a deep level stays put while those edges move, so its depth changes by that edge's shift.", "The level (+1/0) is shallow: no deeper state of its electron was found by a search that began in PBEsol, and a hydrogen-like model with a calculated band mass of 0.41 free-electron masses binds it by roughly 0.023 eV.", "At a charge of +1, its 4 nearest Y (at first 2.44 Å away) move about 0.15 Å outwards, and its 4 nearest F (at first 2.67 Å away) move about 0.05 Å inwards.", "With the Fermi level at the valence-band top, the formation energy is 3.60 eV at a charge of −1. By these runs that charge is never stable, and in a larger cell the defect may not keep it.", "F₂ is taken as no richer than at 1000 K and 1 bar, and all else is at 0 K. With the Fermi level less than 1.47 eV above the valence-band top its energy is below zero, so it would form until it had pushed the Fermi level back.", "The remaining notes are on the crystal's structure and ground state.", "Only estimates put some other structures of this formula higher, so one may still be lower. They rest partly on a stored DFT result in our DFT code's r²SCAN, and partly on a structure that a learned potential relaxed, and DFT didn't."]}, "run_times": {"this_property": ["Our DFT code, r²SCAN single point (6 atoms, 100 k-points): 4 s on 4 vCPUs (AMD EPYC).", "Our DFT code, HSE06 single point (6 atoms, 108 k-points): 10 s on 16 vCPUs (AMD EPYC).", "Our DFT code, r²SCAN single point with band energies (6 atoms, 216 k-points, bands at 4 k-points): 6 s on 4 vCPUs (AMD EPYC).", "Our DFT code, r²SCAN DFPT Γ-point phonons, permittivity and Born charges with their ground state (6 atoms, 150 k-points, further k-points of its own for the field's response): 30 s on 4 vCPUs (AMD EPYC).", "pydefect, finite-size charge corrections, 5 runs: 2 to 3 s each on 4 vCPUs (AMD EPYC), summing to 11 s.", "Its runs, timed or not, include those on the perfect crystal, and any on an element, but not those behind its hull of competing phases."]}}